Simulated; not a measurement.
{"formula": "NpMn2Si2", "space_group": "I4/mmm", "property": "magnetic ground state among collinear orders", "method": {"name": "r²SCAN", "program": "dft", "known_error": "On compounds of Ce, Yb and the actinides in our tests, it told rightly whether a magnet has a net moment or is an antiferromagnet in 29 of 41, and gave moments to 30 of 43 that have no magnetic order."}, "notes": ["The moments are spins alone, and a site's is that within a sphere whose radius is about 0.4 of its atom's shortest bond.", "The values with spin–orbit coupling rest on a further run, with no atom moved and the spins started along c. All the others leave it out. A small change in an actinide's spin doesn't show that the coupling matters little.", "A partly filled 5f shell has several states in r²SCAN, and a calculation can end in one that is up to 0.1 eV per atom above the lowest, with another gap and another ranking of the magnetic orders. In our tests, r²SCAN's volumes for metals with moments on uranium, plutonium or americium ran from 6% too small to 15% too large.", "The moments on neptunium are the spins alone, without the orbital moment, which opposes the spin and is usually as large or larger. The real moments on neptunium, and their order, may be quite different, and in many such metals they vanish.", "The fillings of the 5f orbitals in these states weren't compared, so some of the difference between them may not be a coupling of the spins.", "Plain r²SCAN's moments in the antiferromagnetic metals that we tested were about right where the measured ones are large, but 1 to 2 μB too high where those are about 2 μB or less. Plain r²SCAN also gives moments, small or large, to many metals that have no magnetic order.", "DFT can miss strong correlation in the 5f bands of neptunium, so the real states at the Fermi level may be quite different.", "r²SCAN's large moments on Mn made several metals' volumes over 5% too large in our tests."], "caution": "Some of these results are doubtful; see the notes after them.", "values": {"magnetic_order": "antiferromagnetic", "kind_of_order_is_decided_in_this_method": true, "net_moment_μB_per_formula_unit": 0.0, "site_moments_μB": {"Np": [3.67, -3.67], "Mn": [3.31, -3.31]}, "with_spin_orbit": {"sizes_of_spin_moments_μB": {"Np": 3.48, "Mn": 3.3}}, "without_it_on_the_same_k_points": {"sizes_of_spin_moments_μB": {"Np": 3.67, "Mn": 3.31}}, "list_of_orders": [{"order": "the ground state's order (spins opposed in half of the Mn–Mn pairs at 2.85 Å, 3/4 of the Mn–Np pairs at 3.30 Å and half of the Mn–Mn pairs at 5.22 Å)", "energy_meV_per_magnetic_atom": -231}, {"order": "spins opposed in all of the Mn–Mn pairs at 2.85 Å, half of the Mn–Np pairs at 3.30 Å and none of the Mn–Mn pairs at 5.22 Å", "energy_meV_per_magnetic_atom": -141}, {"order": "spins opposed in half of the Mn–Mn pairs at 2.85 Å, 1/4 of the Mn–Np pairs at 3.30 Å and half of the Mn–Mn pairs at 5.22 Å", "energy_meV_per_magnetic_atom": -134}, {"order": "Mn opposed to Np (spins opposed in none of the Mn–Mn pairs at 2.85 Å, all of the Mn–Np pairs at 3.30 Å and none of the Mn–Mn pairs at 5.22 Å)", "energy_meV_per_magnetic_atom": -117}, {"order": "parallel spins", "energy_meV_per_magnetic_atom": 0}]}, "structure": {"cell": {"a": 4.029, "c": 10.446}, "sites": [["Np", "2a", 0, 0, 0], ["Mn", "4d", 0, 0.5, 0.25], ["Si", "4e", 0, 0, 0.3867]], "relaxed_in": "r²SCAN", "starting_structure": "a calculated one from the Materials Project"}, "ground_state": {"method": "r²SCAN", "program": "dft", "energy_above_hull_meV_per_atom": 0}, "notes_on_the_results": {"notes": ["By their coarse meshes of k-points, the list's energies can be several meV off.", "Spins are opposed in half of the Mn–Mn pairs at 2.85 Å and in 3/4 of the Mn–Np pairs at 3.30 Å. The spins form alternating (101) layers, 0.9 to 1.9 Å apart.", "This is the lowest state found from 22 collinear starts. The list's distances and energies, per Np or Mn atom, are from rougher runs with fewer k-points, on one structure close to the final one. With the two compared states relaxed and with the full k-points, this state lies 195 meV per Np or Mn atom below parallel spins. The list leaves out further states, from −81 up.", "In its magnetic order, a distortion strains the crystal by up to 1.5% and shifts atoms by up to 0.04 Å, which is averaged out in the structure that is given."]}}